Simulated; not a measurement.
{"fragment": "Hf(CH3O)(MeCp)2(CH3)(NH)", "formula": "HfC14H21NO", "abbreviations": {"MeCp": "methylcyclopentadienyl, C6H7"}, "face": "HfN(100)", "about": "Part of a network of reactions for the thermal atomic layer deposition of HfN on itself. The slab was cut from the crystal at rev-vdW-DF2's lattice (a = 4.529 Å), and is 6.9 Å thick, with its lowest 50% of atoms held and Hf and N outermost. In rev-vdW-DF2 it had the lowest surface energy of 6 endings with the film's own formula, of 6 low-index faces that aren't polar, each in its smallest cell. In rev-vdW-DF2's tests of this slab with Cl, CO and an adatom, a finer k-mesh than the energies' moved an energy of adsorption by up to 0.02 eV (1.1%), a wider cell (where the site was the same) by 0.01 eV (0.6%), and more held layers by 0.07 eV (3.0%), where the percentages are of those energies' mean size. Its low work function can bring the program's warning of density in the vacuum, but 7.5 Å more vacuum moved the energies of NH₃, NH₂ and Br by at most 0.001 eV (0.1% of their binding). Vibrations are taken on a rigid slab, so by the reduced mass the stretch of a bond to one of its N, other than H's, can be a quarter or more too low.", "method": "Plane-wave PAW DFT. rev-vdW-DF2 made the structures and vibrations, from starts that learned potentials proposed, and r²SCAN+rVV10, optB88-vdW and RPBE are single points on those structures. optB88-vdW is close kin to rev-vdW-DF2, so their agreement shows little, and RPBE has no dispersion, so it binds large fragments too weakly. A star marks what is adsorbed. Each fragment is alone in its cell on a clean face, where a film that grows is crowded and rough. Energies are electronic, with no zero-point energy unless they say so. The slab is Hf60N60, with its lowest 60 atoms held, in a cell of 1.54 nm² by 27.5 Å, with a dipole correction. Its k-mesh is 2×2 shifted for structures and 3×3 shifted for energies, which are extrapolated from a Gaussian smearing of 0.2 eV. Each energy had a search for lower electronic states. rev-vdW-DF2's also tested for a magnet, and the other methods have spin only where it found one. Free molecules and solids were relaxed in rev-vdW-DF2 too, in cells and meshes of their own, and each method has one cutoff for them and the slab. Atoms count as bonded within 1.22 times the sum of their covalent radii plus 0.1 Å, and hollows of different stacking aren't told apart. Wavenumbers are with the slab held still, so by the reduced mass the stretch of a bond to one of its atoms is too low, by up to about half where that atom is much the lighter.", "search": "The learned potential PET-MAD relaxed 112 starts, which were made by docking it at random sites. It then tried 96 changes to the lowest. Another learned potential relaxed 144 more starts. DFT relaxed 4 of the proposed structures.", "known_errors": ["Against 9 binding energies of H, O and small molecules on Ru, Rh and Ir, derived from measurements, the mean absolute error was 0.33 eV (29% of the mean size) in rev-vdW-DF2, 0.49 (43%) in r²SCAN+rVV10, 0.33 (29%) in optB88-vdW and 0.29 (25%) in RPBE. In rev-vdW-DF2, all of them were too strong. RPBE's error is mostly that of NH₃ and two alkanes, which it binds too weakly or not at all. In rev-vdW-DF2, 7 differences between them of over 0.2 eV (0.61 on average) were 25% off, and 100% had the right sign. So rev-vdW-DF2 missed our pass mark (0.2 eV and 25%, with differences under 50% off and 85% right in sign). Trends between faces are barely tested. No measured case had a halogen, a precursor or a large ligand, or was on Mo or a compound.", "In all 26 whole reactions that were checked against tabulated enthalpies (of metal halides, carbonyls and RuO₄), all four methods put the way from the gaseous precursor to the film too far uphill, by a mean 1.6 to 1.9 eV a molecule (47% to 57% of the mean size). Their spread doesn't show this error, and how it's shared among the steps is unknown.", "A random 75 early fragments were searched again, about three times as hard and from another seed. In rev-vdW-DF2 that found a state over 0.1 eV lower (3% of a mean formation energy) in 6 of them, by at most 0.8 eV. The larger ones among them had had about 50 to 65 starts on PET-MAD, where later ones have 112."], "first_starts_that_became_something_else_on_PET-MAD": {"Hf(CH3O)(MeCp)(CH3)(NH)* + (MeCp)*": 34, "Hf(CH3O)(MeCp)2(NH)* + CH3*": 24, "Hf(MeCp)2(CH3)(NH)* + CH3O*": 14, "Hf(CH3NH)(CH3O)(MeCp)2*": 9, "others": 20}, "formation_energy_eV": {"reaction": "Hf(solid) + 14 CH4(g) + H2O(g) + NH3(g) → Hf(CH3O)(MeCp)2(CH3)(NH)* + 20 H2(g)", "r²SCAN+rVV10": 9.36, "optB88-vdW": 7.86, "RPBE": 13.33, "signs": "agree"}, "in_rev-vdW-DF2": {"bonded": "Hf to 1 Hf; C to 1 Hf; O to 1 Hf; N to 1 Hf", "bonds_to_the_slab_Å": {"Hf1–Hf(s)": [3.67], "C30–Hf(s)": [2.57], "O36–Hf(s)": [2.21], "N37–Hf(s)": [2.09]}, "own_bonds_Å": {"Hf1–C2": 2.3, "Hf1–C10": 2.56, "C6–C10": 1.5, "Hf1–C11": 2.53, "C10–C11": 1.42, "Hf1–C13": 2.5, "C11–C13": 1.42, "Hf1–C15": 2.51, "C13–C15": 1.42, "Hf1–C17": 2.53, "C10–C17": 1.42, "C15–C17": 1.42, "C19–C23": 1.49, "C23–C24": 1.39, "Hf1–C26": 2.68, "C24–C26": 1.43, "C26–C28": 1.41, "C23–C30": 1.44, "C28–C30": 1.42, "Hf1–O36": 2.22, "C32–O36": 1.43, "Hf1–N37": 2.0}, "bader_charge_e": -1.45, "bader_charges_e": {"Hf1": 2.23, "C2": -0.41, "C6": 0.04, "C10": -0.11, "C11": -0.17, "C13": -0.17, "C15": -0.14, "C17": -0.14, "C19": -0.02, "C23": -0.03, "C24": -0.07, "C26": -0.21, "C28": -0.1, "C30": -0.27, "C32": 0.49, "O36": -1.2, "N37": -1.42}, "work_function_eV": {"clean": 2.87, "with_it": 3.03}, "d_band_centre_of_the_bonded_atoms_when_clean_eV": 1.44, "largest_move_of_a_slab_atom_Å": 0.22, "wavenumbers_cm-1": "30 45 53 60 65 75 90 104 117 127 141 147 164 170 176 187 205 215 233 245 253 257 263 275 280 304 317 326 335 348 381 403 425 428 529 595 602 606 611 616 627 634 646 682 717 732 779 784 787 812 832 846 859 875 927 929 940 967 983 987 1005 1017 1022 1030 1046 1059 1066 1119 1128 1141 1195 1224 1227 1240 1319 1341 1350 1363 1369 1372 1388 1392 1397 1403 1406 1420 1422 1434 1436 1455 1464 1486 1502 2745 2802 2838 2883 2915 2925 2940 2975 2983 2991 3015 3024 3028 3092 3121 3122 3125 3136 3144 3149 3393", "poses_and_their_eV_above_it_on_the_structures_mesh": [["Hf to 1 Hf; C to 1 Hf; O to 1 Hf; N to 1 Hf", 0.0], ["Hf to 1 Hf; C to 1 Hf; O to 1 Hf; N to 1 Hf", 0.02]], "structure_Å": "Hf1 0.00 0.00 3.48; C2 2.00 -1.12 3.64; H3 1.82 -2.19 3.85; H4 2.45 -1.11 2.62; H5 2.78 -0.77 4.33; C6 1.12 -0.82 6.84; H7 0.80 -1.12 7.86; H8 1.77 -1.60 6.44; H9 1.71 0.10 6.95; C10 -0.08 -0.61 5.97; C11 -0.81 0.60 5.81; H12 -0.54 1.57 6.23; C13 -1.96 0.33 5.01; H14 -2.72 1.05 4.71; C15 -1.94 -1.05 4.68; H16 -2.68 -1.56 4.06; C17 -0.79 -1.62 5.26; H18 -0.47 -2.66 5.17; C19 1.44 5.35 2.83; H20 0.56 5.42 2.15; H21 1.17 5.97 3.70; H22 2.31 5.85 2.36; C23 1.75 3.93 3.21; C24 1.22 3.23 4.28; H25 0.53 3.62 5.02; C26 1.74 1.89 4.24; H27 1.73 1.19 5.08; C28 2.64 1.80 3.16; H29 3.33 0.99 2.96; C30 2.62 3.05 2.48; H31 3.49 3.42 1.93; C32 -1.51 2.74 2.87; H33 -1.31 2.78 3.95; H34 -2.60 2.65 2.70; H35 -1.16 3.70 2.44; O36 -0.83 1.65 2.25; N37 -0.48 -1.41 2.15; H38 -0.87 -2.31 2.45; Hf(s) -0.16 -1.36 0.08; Hf(s) 2.19 2.55 0.00; Hf(s) -0.93 1.75 0.04"}, "doubts": ["Some of these results are doubtful; see the notes after them."], "notes_on_the_results": {"doubts": ["In DFT 1 of its 4 starts didn't stay whole, and the lowest of those became Hf(CH3O)(MeCp)(CH3)(NH)* + (MeCp)*, so this minimum may be a high and short-lived one, whose energy is no guide to how strongly the face binds it."]}, "run_times": ["a search for a fragment's poses with the learned potential PET-MAD (158 atoms): 2,524 s on 16 vCPUs (AMD EPYC).", "relaxations with a learned potential, and not DFT (158 atoms): 60 s on one shared H100.", "rev-vdW-DF2 relaxation of a slab, 5 runs (120 to 158 atoms): 125 to 4,617 s each on 16 vCPUs (AMD EPYC, Intel Xeon).", "a run of the DFT code that needed more memory, 2 runs (120 to 158 atoms): 218 to 345 s each on 16 vCPUs (AMD EPYC).", "rev-vdW-DF2 single point on a slab, with a search for lower electronic states, 2 runs (120 to 158 atoms): 677 to 1,102 s each on 32 vCPUs (AMD EPYC, Intel Xeon).", "r²SCAN+rVV10 single point on a slab, with a search for lower electronic states, 2 runs (120 to 158 atoms): 731 to 994 s each on 16 vCPUs (AMD EPYC, Intel Xeon).", "optB88-vdW single point on a slab, with a search for lower electronic states, 2 runs (120 to 158 atoms): 227 to 323 s each on 16 vCPUs (AMD EPYC, Intel Xeon).", "RPBE single point on a slab, with a search for lower electronic states, 2 runs (120 to 158 atoms): 226 to 594 s each on 16 vCPUs (Intel Xeon).", "rev-vdW-DF2 single point on a slab, with a search for lower electronic states (120 atoms): 122 s on 16 vCPUs (AMD EPYC).", "rev-vdW-DF2 force constants of an adsorbate by finite differences in the DFT code, 7 runs (158 atoms): 1,280 to 3,297 s each on 16 vCPUs (AMD EPYC, Intel Xeon)."]}